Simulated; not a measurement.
{"what": "One Xe atom of 6.8 eV hits bare Pt(111), at 30° from the normal, as an ion from a plasma would", "aimed_at": "point 13 of an evenly scattered sequence, travelling at 53° from the x axis", "series": "Other records change one of the energy, the projectile, the angle, the aim and the surface.", "method": "Born–Oppenheimer dynamics on r²SCAN forces from plane-wave PAW DFT in VASP, at a cutoff of 400 eV, with the PAW files Pt and Xe_GW, the Γ point, Gaussian smearing of 0.2 eV and no dipole correction. Our script moved the atoms by velocity Verlet, with a varying time step. The slab was relaxed in r²SCAN, to forces of 0.02 eV/Å, and starts at rest, with no thermal or zero-point motion. The Xe arrives as a neutral atom with 6.8 eV far from the surface, and stands for an ion that has been neutralised on its way in. The atoms at the slab's back are on weak springs, with friction and a mass of at least 16 daltons, so that they take up the shock as a deep solid would. Atoms over 5.5 Å to the side of the first contact have a weaker friction, which takes up what would have spread sideways, unless the projectile has touched them or they're off their sites. Spin-polarised states are tried as atoms come loose, but only for H and for those with two or more unpaired electrons when free, and not always for fast ones, which can be taken out from 1 Å beyond a bond's length. If a trial's state is lower, and the atom or group that gains the moment is loose, that gets the difference back as motion, having been pulled back by too high a state. Otherwise the difference is lost. Whatever comes clear of the slab is taken out of the cell, and its energy is corrected for the rest of its way by calculating it and the slab apart. The run ends 60 fs after the last atom had 1 eV or was on its way out, or at a limit of time or steps. It goes on for up to 510 fs after the hardest collision while a halogen, or a projectile heavier than He, is driven in and most of the energy is potential, since it may then rebound. If a bond has changed, an atom other than H is over 2 Å from its place, or the slab has gained or lost an atom, it's then relaxed with its back held, which is a sudden quench.", "surface": "The slab was cut from the bulk crystal, with 5 atomic layers. The lowest 2 are held at the bulk's places. For this impact it was repeated sideways, to 2.33 times the area. The cell is Pt₁₄₀, over 187 Å², and 9.0 Å thick. Here only 28 atoms count as its back, and the rest are free.", "known_errors": "This is one trajectory, and no yield or mean. The first collision changes smoothly with the aim and the energy, but what leaves and what damage stays can change wholly with a shift of a few tenths of an Å, as a real surface's vibrations would bring. The surface is undamaged, where one under a plasma is soon disordered. The electrons stay in their ground state, so an ion's neutralisation energy and any heating of the electrons are left out. The usual cells' sizes and frictions were tested with the learned potential NEP89 and a ZBL repulsion, on 780 impacts of Ar at 25 to 75 eV on 13 surfaces, against cells of about 800 to 1,500 atoms, which for the amorphous ones were wider but no deeper. The projectile's fate was the same in 97%, and the energy that it kept differed by a mean 0.4% of the impact's. Where either cell lost an atom off its top, both lost as many in about 70%. The counts of broken bonds differed by 28% of their mean. In r²SCAN this method passed our check against measured scattering and trapping of noble gases on Pt and W, which doesn't test damage or sputtering. For Xe of 4 to 14 eV on Pt(111), the 89 of 96 trajectories that left at the measured angles lost a mean 47% of their energy, against 53% measured at 800 K (Rettner, Barker and Bethune, Phys. Rev. Lett. 67, 2183 (1991), read off a later replot). Their mean error was 11% of the loss, and 34% of its larger changes, of which 94% had the right sign. That met the mark that we had set beforehand. Of He atoms of 8, 15 and 25 eV on W(100), in a narrower cell of 64 atoms with the c(2×2) reconstruction, 0 of 32, 4 of 32, 9 of 32 weren't reflected, which a thin slab and a short run overstate, against 1%, 6%, 20% measured (van Gorkum and Kornelsen, Radiat. Eff. 52, 25 (1980)). That met the mark that we had set beforehand.", "depths": "Depths count down from the host's top, which is the highest atom of its own elements in the slab at rest, outside any loose molecule, and are negative above that. Bonds are judged by distance.", "first_atoms_near_the_line_of_flight_in_r²SCAN": [{"atom": "Pt", "depth_Å": 0.0, "off_the_line_by_Å": 1.76, "bonded_to": "9 Pt", "its_shortest_bond_Å": 2.77, "Bader_charge_e": -0.05}, {"atom": "Pt", "depth_Å": 0.0, "off_the_line_by_Å": 1.02, "bonded_to": "9 Pt", "its_shortest_bond_Å": 2.77, "Bader_charge_e": -0.05}, {"atom": "Pt", "depth_Å": 0.0, "off_the_line_by_Å": 1.85, "bonded_to": "9 Pt", "its_shortest_bond_Å": 2.77, "Bader_charge_e": -0.05}, {"atom": "Pt", "depth_Å": 2.33, "off_the_line_by_Å": 0.59, "bonded_to": "12 Pt", "its_shortest_bond_Å": 2.77, "Bader_charge_e": 0.04}], "outcome_in_r²SCAN": "The Xe is reflected, and keeps 2.75 eV (40.5% of its energy). Nothing else leaves within 420 fs. No bond is left broken or new.", "the_trajectory_in_r²SCAN": {"fs": 420, "steps": 79, "the_projectile's_greatest_depth_Å": -1.72, "its_closest_approaches_Å": {"Pt": 2.23}, "what_came_clear": [{"what": "Xe", "through": "the top", "clear_after_fs": 360, "kinetic_energy_far_away_eV": 2.75, "degrees_from_the_normal": 48, "turned_by_degrees": 103, "cost_of_the_rest_of_its_way_when_taken_out_eV": 0.03}], "greatest_kinetic_energy_of_one_of_the_slab's_atoms_eV": {"Pt": {"in_the_trajectory": 1.1, "from_a_head-on_collision_of_two_free_atoms": 6.54}}, "where_the_energy_is_at_the_end_eV": {"the_motion_of_all_that_left": 2.76, "the_motion_of_all_that_stayed": 1.28, "potential_energy": 1.53, "taken_up_by_friction": 1.19, "lost_by_the_total's_error": 0.04}, "some_steps": {"columns": ["fs", "the projectile's depth, Å", "its kinetic energy, eV", "its nearest atom, Å", "the slab's kinetic energy, eV", "the potential energy, eV"], "rows": [[1.3, -4.41, 6.85, "Pt 4.44", 0.0, -0.06], [24.0, -3.78, 6.9, "Pt 3.79", 0.0, -0.11], [44.4, -3.21, 6.92, "Pt 3.22", 0.0, -0.13], [64.9, -2.65, 6.66, "Pt 2.70", 0.0, 0.12], [86.5, -2.11, 4.95, "Pt 2.28", 0.09, 1.73], [96.5, -1.92, 3.85, "Pt 2.23", 0.4, 2.55], [113.7, -1.75, 2.95, "Pt 2.38", 1.29, 2.53], [149.7, -1.84, 2.44, "Pt 2.46", 1.93, 2.4], [215.7, -2.69, 2.87, "Pt 3.40", 1.44, 2.4], [245.7, -3.12, 2.89, "Pt 3.57", 1.16, 2.55], [275.7, -3.54, 2.87, "Pt 3.82", 1.19, 2.35], [335.7, -4.38, 2.8, "Pt 4.51", 1.97, 1.37], [377.7, null, null, null, 1.99, 1.08], [419.7, null, null, null, 1.28, 1.53]]}}, "the_hardest_collision": {"about": "The step with the greatest force on the projectile, before anything had left. Its potential energy counts from the slab at rest and the projectile far away, and is a single point in each method on r²SCAN's structures. ", "fs": 96.5, "depth_Å": -1.92, "nearest_atom": "Pt", "distance_Å": 2.23, "r²SCAN_force_eV_per_Å": 9.2, "the_projectile's_kinetic_energy_eV": 3.85, "potential_energy_eV": {"r²SCAN": 2.55, "r²SCAN+rVV10": 2.22, "PBEsol": 2.0, "RPBE": 3.33}, "the_methods'_spread": "1.33 eV, which is 20% of the impact's energy"}, "starting_structure": {"about": "36 atoms at and beneath the first contact, relaxed in r²SCAN. All places are in Cartesian Å, with x and y from the aim, and z from the host's top. The line of flight crosses x = y = 0 at z = 2.00.", "cell": [[14.422, 2.776, 0.0], [-9.615, 11.102, 0.0], [0.0, 0.0, 23.0]], "atoms": ["Pt -0.67 -0.59 0.00", "Pt 1.74 -1.98 0.00", "Pt -0.66 2.18 0.00", "Pt -3.07 0.80 0.00", "Pt 1.74 -4.75 0.00", "Pt -3.07 3.57 0.00", "Pt -3.07 -4.75 0.00", "Pt 4.14 2.19 0.00", "Pt 4.14 -3.37 0.00", "Pt 1.74 0.80 0.00", "Pt -0.66 -3.37 0.00", "Pt -3.07 -1.98 0.00", "Pt 4.14 -0.59 0.00", "Pt 1.74 3.57 0.00", "Pt -5.47 -0.59 0.00", "Pt -0.66 4.96 0.00", "Pt -0.66 -6.14 0.00", "Pt -5.47 2.18 0.00", "Pt 0.94 -0.59 -2.33", "Pt -1.46 0.80 -2.33", "Pt -1.46 -1.98 -2.33", "Pt 0.94 2.19 -2.33", "Pt 0.94 -3.36 -2.33", "Pt -3.87 -0.59 -2.33", "Pt 3.34 0.80 -2.33", "Pt 3.34 -1.98 -2.33", "Pt -1.47 3.58 -2.33", "Pt -1.46 -4.75 -2.33", "Pt -3.87 2.19 -2.33", "Pt -3.87 -3.36 -2.33", "Pt 0.14 0.80 -4.62", "Pt 0.14 -1.97 -4.62", "Pt -2.27 -0.58 -4.62", "Pt 2.54 -0.59 -4.62", "Pt -2.26 2.19 -4.62", "Pt -2.27 -3.36 -4.62"]}, "run_times": ["r²SCAN relaxation in VASP (140 atoms): 4,048 s on 32 vCPUs (AMD EPYC).", "single points of a free atom or molecule in VASP, in several spin states (r²SCAN) (1 atoms): 139 s on 16 vCPUs (AMD EPYC).", "a leg of a r²SCAN trajectory in VASP, 2 runs (141 atoms): 3,142 to 12,123 s each on 32 vCPUs (AMD EPYC, Intel Xeon).", "single points in VASP (r²SCAN, r²SCAN+rVV10, PBEsol, RPBE), 2 runs (140 to 141 atoms): 1,139 to 1,298 s each on 32 vCPUs (AMD EPYC, Intel Xeon).", "single points of a free atom or molecule in VASP, in several spin states (r²SCAN, r²SCAN+rVV10, PBEsol, RPBE) (1 atoms): 111 s on 16 vCPUs (AMD EPYC).", "r²SCAN single point in VASP, with Bader's charges by critic2 (140 atoms): 1,088 s on 32 vCPUs (Intel Xeon)."]}